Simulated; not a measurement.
{"material": "W on diamond(001)", "family": "contacts to diamond", "design": {"semiconductor": "diamond", "face": "(001)", "contact": "W", "termination": null}, "name": "W on diamond(001)", "semiconductor": "diamond", "semiconductor_face": "(001)", "contact": "W", "contact_structure": "bcc", "contact_space_group": "Im-3m", "spin": "none, so any magnetic order is left out", "terminating_element": null, "segregated_element": null, "method": "Periodic cells of alternating semiconductor and contact, each with two interfaces and its own orientation of the contact, which takes the strain. The learned potential PET-MAD chose each cell's endings and arrangement. Our DFT code then relaxed all but the semiconductor's middle in r²SCAN (PAW, 480 eV). A barrier joins r²SCAN's Fermi level to the bulk's HSE06 band edges through the electrostatic potential in that middle, with spin–orbit coupling in the valence edge. It and the interface energy are means of the cell's two interfaces. The interface energy is against the bulk semiconductor and the strained contact, whose strain energy is the learned potential's, at the chemical potentials given, which are in the middle of any range that is left free, and against the pure element for any added atoms. That with no reservoir has each cell at the potentials that favour it least, of those that the two crystals allow. A relaxation has settled once its forces are under 0.12 eV/Å and the next step promises under 0.03 eV, or once they are under 0.35 eV/Å and two steps have gained under 0.03 eV.", "check_against_measurements": {"summary": "This method failed its comparison with measurements on such contacts. Against published hole barriers of 38 contacts on bare or terminated diamond, it was 0.62 eV off (root mean square), and 0.31 eV too high on average. The difference between two contacts or terminations was 0.66 eV off, which ties with the 0.67 eV of predicting none. Compounds and interface energies are unchecked. That comparison came before terminated faces were made to keep their order, and a rerun of most of those cases was no better. The calculated gap is 5.30 eV, against a measured 5.47 (as quoted by Baumann and Nemanich, Journal of Applied Physics 83, 2072, 1998). So these values are this method's, and aren't known to be a real contact's.", "properties": {}}, "notes": ["every interface is clean and at 0 K; the search lets the outer 3 to 4 Å of each crystal mix, which for a reactive metal can take up most or all of the contact, as that may be only 11 Å thick", "the search is short and can miss the lowest arrangement, and the barriers have no image lowering or band bending", "the k-mesh is shifted to leave out the zone's centre, so states at a band's very edge aren't sampled; a negative barrier means that the Fermi level lies in the band, and its size is rough", "VASP supplied the band edges' small steps from the k-mesh to the true extrema, and the spin–orbit shift"], "electron_barrier_eV": 3.91, "hole_barrier_eV": 1.39, "hse06_band_gap_eV": 5.3, "interface_energy_J_per_m2": 4.43, "interface_energy_with_no_reservoir_J_per_m2": 4.43, "values_are": "means over the cells", "cells_without_a_result": 0, "barrier_standard_error_eV": 0.1, "barrier_standard_error_is": "from the 0.14 eV by which such a contact's cells usually scatter", "chemical_potentials_against_the_elements_eV": {"C": 0.0, "W": 0.0}, "cells": [{"contact_face": "(110)", "contact_strains_percent": [3.2, -2.7], "area_angstrom2": 57.1, "formula": "C180W48", "electron_barrier_eV": 3.92, "hole_barrier_eV": 1.38, "interface_energy_J_per_m2": 4.44, "k_mesh": [4, 4, 1], "largest_force_eV_per_angstrom": 0.24, "relaxation_settled": true, "thickest_mixed_layer_angstrom": 0.0, "contact_atoms": 48, "contact_atoms_over_3.6_angstrom_from_the_semiconductors": 32, "structure_from_the_learned_potential": {"lattice_angstrom": [[-7.553, 0.0, 0.0], [-2.518, -7.553, 0.0], [2.512, 1.93, 31.497]], "species": ["W", "W", "W", "W", "W", "W", "W", "W", "W", "W", "W", "W", "W", "W", "W", "W", "C", "C", "C", "C", "C", "C", "C", "C", "C", "C", "C", "C", "C", "C", "C", "C", "C", "C", "C", "C", "C", "C", "C", "C", "C", "C", "C", "C", "C", "C", "C", "C", "C", "C", "C", "C", "C", "C", "C", "C", "C", "C", "C", "C", "C", "C", "C", "C", "C", "C", "C", "C", "C", "C", "C", "C", "C", "C", "C", "C", "C", "C", "C", "C", "C", "C", "C", "C", "C", "C", "C", "C", "C", "C", "C", "C", "C", "C", "C", "C", "C", "C", "C", "C", "C", "C", "C", "C", "C", "C", "C", "C", "C", "C", "C", "C", "C", "C", "C", "C", "C", "C", "C", "C", "C", "C", "C", "C", "C", "C", "C", "C", "C", "C", "C", "C", "C", "C", "C", "C", "C", "C", "C", "C", "C", "C", "C", "C", "C", "C", "C", "C", "C", "C", "C", "C", "C", "C", "C", "C", "C", "C", "C", "C", "C", "C", "C", "C", "C", "C", "C", "C", "C", "C", "C", "C", "C", "C", "C", "C", "C", "C", "C", "C", "C", "C", "C", "C", "C", "C", "C", "C", "C", "C", "C", "C", "C", "C", "C", "C", "W", "W", "W", "W", "W", "W", "W", "W", "W", "W", "W", "W", "W", "W", "W", "W", "W", "W", "W", "W", "W", "W", "W", "W", "W", "W", "W", "W", "W", "W", "W", "W"], "cartesian_positions_angstrom": [[-1.258, -0.032, -12.905], [-3.793, -4.758, -12.888], [-1.244, -2.859, -12.881], [-3.795, -1.941, -12.87], [-8.794, -5.674, -12.855], [-6.312, -6.67, -12.814], [-6.278, -0.949, -12.796], [-6.295, -3.812, -12.738], [-2.534, -1.076, -10.672], [-2.517, -3.793, -10.672], [-2.504, -6.518, -10.664], [-5.039, -5.873, -10.616], [-7.55, -1.735, -10.594], [-5.058, -2.942, -10.501], [-7.534, -4.69, -10.488], [-5.036, -0.032, -10.461], [-6.235, -6.262, -8.904], [-6.344, -1.297, -8.9], [-8.894, -6.327, -8.895], [-6.284, -3.777, -8.891], [-3.692, -1.217, -8.89], [-1.322, -3.804, -8.883], [-3.726, -3.747, -8.878], [-1.298, -1.276, -8.871], [-3.758, -6.295, -8.869], [-6.309, -0.022, -8.039], [-1.273, -2.531, -8.02], [-3.774, -5.027, -8.036], [-8.824, -5.049, -8.025], [-6.293, -7.527, -8.03], [-6.288, -5.026, -8.03], [-1.266, -0.008, -8.024], [-6.293, -2.533, -8.026], [-3.77, -2.496, -8.031], [-7.559, -2.518, -7.114], [-7.552, -5.035, -7.123], [-5.048, 0.004, -7.132], [-5.025, -5.026, -7.112], [-5.03, -2.51, -7.115], [-5.033, -7.534, -7.102], [-7.566, -0.006, -7.105], [-2.529, -5.035, -7.112], [-2.527, -2.513, -7.104], [-7.554, -1.26, -6.226], [-7.559, -6.293, -6.24], [-2.513, -1.252, -6.228], [-5.032, -6.284, -6.222], [-5.036, -1.251, -6.234], [-5.024, -3.771, -6.23], [-7.551, -3.776, -6.234], [-2.515, -3.776, -6.224], [-2.519, -6.291, -6.227], [-6.3, -6.289, -5.345], [-1.258, -1.259, -5.336], [-6.293, -1.247, -5.334], [-3.776, -1.249, -5.344], [-8.811, -6.284, -5.339], [-6.287, -3.774, -5.343], [-1.253, -3.771, -5.34], [-3.773, -3.77, -5.334], [-3.774, -6.295, -5.334], [-6.295, -5.032, -4.452], [-6.293, -2.513, -4.453], [-8.811, -7.54, -4.45], [-8.811, -5.023, -4.448], [-6.295, -7.546, -4.452], [-3.776, -5.032, -4.451], [-1.258, -0.003, -4.449], [-3.775, -2.509, -4.45], [-1.26, -2.515, -4.446], [-2.518, -5.036, -3.561], [-2.518, -2.518, -3.561], [-7.553, -5.036, -3.561], [-7.553, -2.518, -3.561], [-7.553, 0.0, -3.561], [-5.036, -5.036, -3.561], [-5.036, -2.518, -3.561], [-5.036, 0.0, -3.561], [-2.518, 0.0, -3.561], [-2.518, -3.777, -2.67], [-2.518, -1.259, -2.67], [-7.553, -3.777, -2.67], [-7.553, -1.259, -2.67], [-2.518, -6.294, -2.67], [-5.036, -3.777, -2.67], [-5.036, -1.259, -2.67], [-7.553, -6.294, -2.67], [-5.036, -6.294, -2.67], [-8.812, -6.294, -1.78], [-1.259, -3.777, -1.78], [-6.294, -6.294, -1.78], [-6.294, -3.777, -1.78], [-6.294, -1.259, -1.78], [-3.777, -6.294, -1.78], [-3.777, -3.777, -1.78], [-3.777, -1.259, -1.78], [-1.259, -1.259, -1.78], [-8.812, -5.036, -0.89], [-1.259, -2.518, -0.89], [-6.294, -5.036, -0.89], [-6.294, -2.518, -0.89], [-6.294, 0.0, -0.89], [-3.777, -5.036, -0.89], [-3.777, -2.518, -0.89], [-3.777, 0.0, -0.89], [-1.259, 0.0, -0.89], [-7.553, -7.553, 0.0], [-7.553, -5.036, 0.0], [-5.036, -7.553, 0.0], [-5.036, -5.036, 0.0], [-5.036, -2.518, 0.0], [-2.518, -7.553, 0.0], [-2.518, -5.036, 0.0], [-2.518, -2.518, 0.0], [-7.553, -2.518, 0.0], [-7.553, -6.294, 0.89], [-7.553, -3.777, 0.89], [-5.036, -6.294, 0.89], [-5.036, -3.777, 0.89], [-5.036, -1.259, 0.89], [-2.518, -6.294, 0.89], [-2.518, -3.777, 0.89], [-2.518, -1.259, 0.89], [-7.553, -1.259, 0.89], [-3.777, -1.259, 1.78], [-6.294, -6.294, 1.78], [-1.259, -1.259, 1.78], [-3.777, -6.294, 1.78], [-3.777, -3.777, 1.78], [-6.294, -1.259, 1.78], [-8.812, -6.294, 1.78], [-8.812, -3.777, 1.78], [-6.294, -3.777, 1.78], [-6.294, -7.553, 2.67], [-6.294, -5.036, 2.67], [-3.777, -7.553, 2.67], [-3.777, -5.036, 2.67], [-3.777, -2.518, 2.67], [-8.812, -7.553, 2.67], [-8.812, -5.036, 2.67], [-1.259, -2.518, 2.67], [-6.294, -2.518, 2.67], [-2.518, -2.518, 3.561], [-2.518, 0.0, 3.561], [-7.553, -2.518, 3.561], [-2.518, -7.553, 3.561], [-2.518, -5.036, 3.561], [-5.036, -2.518, 3.561], [-7.553, -7.553, 3.561], [-7.553, -5.036, 3.561], [-5.036, -5.036, 3.561], [-5.032, -1.258, 4.447], [-7.546, -6.294, 4.446], [-7.563, -3.776, 4.446], [-7.565, -1.258, 4.448], [-2.511, -6.296, 4.45], [-5.042, -3.776, 4.448], [-5.032, -6.295, 4.45], [-2.514, -1.259, 4.448], [-2.51, -3.776, 4.45], [-6.292, -6.304, 5.34], [-8.801, -6.296, 5.336], [-3.778, -3.78, 5.331], [-1.263, -1.253, 5.354], [-3.774, -1.273, 5.336], [-6.298, -1.256, 5.325], [-6.305, -3.774, 5.332], [-8.809, -3.776, 5.351], [-3.772, -6.285, 5.344], [-6.301, -5.038, 6.213], [-3.787, -0.022, 6.218], [-6.291, -2.508, 6.214], [-8.806, -7.55, 6.215], [-3.792, -2.531, 6.226], [-8.8, -5.038, 6.224], [-1.257, -2.514, 6.233], [-1.25, 0.013, 6.233], [-3.788, -5.031, 6.229], [-2.525, -2.534, 7.135], [-2.516, -5.026, 7.131], [-7.555, -7.552, 7.136], [-7.54, -2.498, 7.135], [-2.51, -7.53, 7.147], [-5.049, -2.528, 7.144], [-7.543, -5.023, 7.14], [-5.053, -5.059, 7.139], [-2.518, -0.031, 7.136], [-5.066, -1.264, 7.98], [-7.525, -6.285, 7.979], [-5.091, -3.808, 7.988], [-7.495, -3.745, 7.988], [-2.519, -3.782, 7.998], [-7.468, -1.222, 8.004], [-5.124, -6.341, 7.998], [-2.579, -1.297, 8.009], [-2.46, -6.258, 8.011], [-3.773, -7.54, 9.576], [-1.279, -2.892, 9.603], [-3.751, -4.63, 9.609], [-3.769, -1.695, 9.724], [-8.814, -5.842, 9.716], [-6.308, -1.051, 9.781], [-6.274, -6.49, 9.782], [-6.293, -3.773, 9.783], [-2.516, -3.767, 11.85], [-2.535, -6.63, 11.916], [-2.501, -0.907, 11.923], [-7.573, -1.905, 11.975], [-5.018, -5.635, 11.982], [-7.57, -4.721, 11.997], [-5.021, -2.819, 12.001], [-7.555, -7.547, 12.021], [-6.302, -0.933, 14.192], [-1.267, -2.821, 14.178], [-8.824, -5.647, 14.179], [-3.771, -1.891, 14.188], [-3.775, -4.718, 14.183], [-1.263, 0.006, 14.183], [-6.296, -3.769, 14.196], [-6.293, -6.605, 14.197], [-7.559, -1.882, 16.419], [-2.531, -3.759, 16.425], [-2.527, -6.598, 16.417], [-5.035, -2.828, 16.435], [-5.04, -5.655, 16.431], [-2.528, -0.931, 16.43], [-7.554, -4.717, 16.423], [-5.031, -0.002, 16.436]]}, "structure_relaxed_in_r2scan": {"lattice_angstrom": [[-7.553, 0.0, 0.0], [-2.518, -7.553, 0.0], [2.506, 1.971, 31.537]], "species": ["W", "W", "W", "W", "W", "W", "W", "W", "W", "W", "W", "W", "W", "W", "W", "W", "C", "C", "C", "C", "C", "C", "C", "C", "C", "C", "C", "C", "C", "C", "C", "C", "C", "C", "C", "C", "C", "C", "C", "C", "C", "C", "C", "C", "C", "C", "C", "C", "C", "C", "C", "C", "C", "C", "C", "C", "C", "C", "C", "C", "C", "C", "C", "C", "C", "C", "C", "C", "C", "C", "C", "C", "C", "C", "C", "C", "C", "C", "C", "C", "C", "C", "C", "C", "C", "C", "C", "C", "C", "C", "C", "C", "C", "C", "C", "C", "C", "C", "C", "C", "C", "C", "C", "C", "C", "C", "C", "C", "C", "C", "C", "C", "C", "C", "C", "C", "C", "C", "C", "C", "C", "C", "C", "C", "C", "C", "C", "C", "C", "C", "C", "C", "C", "C", "C", "C", "C", "C", "C", "C", "C", "C", "C", "C", "C", "C", "C", "C", "C", "C", "C", "C", "C", "C", "C", "C", "C", "C", "C", "C", "C", "C", "C", "C", "C", "C", "C", "C", "C", "C", "C", "C", "C", "C", "C", "C", "C", "C", "C", "C", "C", "C", "C", "C", "C", "C", "C", "C", "C", "C", "C", "C", "C", "C", "C", "C", "W", "W", "W", "W", "W", "W", "W", "W", "W", "W", "W", "W", "W", "W", "W", "W", "W", "W", "W", "W", "W", "W", "W", "W", "W", "W", "W", "W", "W", "W", "W", "W"], "cartesian_positions_angstrom": [[-1.257, -0.063, -12.892], [-3.786, -4.794, -12.899], [-1.244, -2.884, -12.892], [-3.79, -1.97, -12.881], [-8.802, -5.712, -12.864], [-6.301, -6.692, -12.828], [-6.29, -0.992, -12.805], [-6.29, -3.849, -12.792], [-2.536, -1.081, -10.675], [-2.517, -3.827, -10.691], [-2.502, -6.572, -10.653], [-5.045, -5.847, -10.594], [-7.561, -1.839, -10.57], [-5.028, -3.005, -10.56], [-7.568, -4.693, -10.562], [-5.036, -0.108, -10.555], [-6.302, -6.284, -8.904], [-6.289, -1.263, -8.908], [-8.82, -6.328, -8.901], [-6.3, -3.78, -8.91], [-3.762, -1.219, -8.896], [-1.281, -3.814, -8.888], [-3.76, -3.749, -8.886], [-1.268, -1.271, -8.886], [-3.773, -6.292, -8.89], [-6.28, -0.017, -8.03], [-1.256, -2.532, -8.041], [-3.776, -5.028, -8.044], [-8.808, -5.059, -8.033], [-6.305, -7.535, -8.029], [-6.304, -5.029, -8.04], [-1.256, -0.002, -8.043], [-6.289, -2.522, -8.044], [-3.78, -2.496, -8.038], [-7.554, -2.523, -7.12], [-7.556, -5.038, -7.116], [-5.034, 0.002, -7.11], [-5.033, -5.036, -7.124], [-5.031, -2.522, -7.118], [-5.03, -7.544, -7.121], [-7.555, -0.003, -7.12], [-2.522, -5.043, -7.12], [-2.515, -2.517, -7.122], [-7.553, -1.261, -6.24], [-7.552, -6.293, -6.228], [-2.514, -1.256, -6.241], [-5.033, -6.291, -6.234], [-5.033, -1.261, -6.236], [-5.036, -3.78, -6.234], [-7.55, -3.78, -6.233], [-2.515, -3.779, -6.236], [-2.518, -6.297, -6.232], [-6.293, -6.295, -5.337], [-1.258, -1.258, -5.343], [-6.293, -1.258, -5.345], [-3.773, -1.26, -5.343], [-8.811, -6.297, -5.338], [-6.293, -3.773, -5.336], [-1.257, -3.773, -5.339], [-3.774, -3.778, -5.34], [-3.777, -6.296, -5.337], [-6.294, -5.034, -4.451], [-6.295, -2.512, -4.451], [-8.814, -7.556, -4.451], [-8.813, -5.036, -4.453], [-6.293, -7.555, -4.451], [-3.777, -5.036, -4.451], [-1.258, -0.002, -4.45], [-3.776, -2.517, -4.452], [-1.259, -2.515, -4.452], [-2.518, -5.036, -3.561], [-2.518, -2.518, -3.561], [-7.553, -5.036, -3.561], [-7.553, -2.518, -3.561], [-7.553, 0.0, -3.561], [-5.036, -5.036, -3.561], [-5.036, -2.518, -3.561], [-5.036, 0.0, -3.561], [-2.518, 0.0, -3.561], [-2.518, -3.777, -2.67], [-2.518, -1.259, -2.67], [-7.553, -3.777, -2.67], [-7.553, -1.259, -2.67], [-2.518, -6.294, -2.67], [-5.036, -3.777, -2.67], [-5.036, -1.259, -2.67], [-7.553, -6.294, -2.67], [-5.036, -6.294, -2.67], [-8.812, -6.294, -1.78], [-1.259, -3.777, -1.78], [-6.294, -6.294, -1.78], [-6.294, -3.777, -1.78], [-6.294, -1.259, -1.78], [-3.777, -6.294, -1.78], [-3.777, -3.777, -1.78], [-3.777, -1.259, -1.78], [-1.259, -1.259, -1.78], [-8.812, -5.036, -0.89], [-1.259, -2.518, -0.89], [-6.294, -5.036, -0.89], [-6.294, -2.518, -0.89], [-6.294, 0.0, -0.89], [-3.777, -5.036, -0.89], [-3.777, -2.518, -0.89], [-3.777, 0.0, -0.89], [-1.259, 0.0, -0.89], [-7.553, -7.553, 0.0], [-7.553, -5.036, 0.0], [-5.036, -7.553, 0.0], [-5.036, -5.036, 0.0], [-5.036, -2.518, 0.0], [-2.518, -7.553, 0.0], [-2.518, -5.036, 0.0], [-2.518, -2.518, 0.0], [-7.553, -2.518, 0.0], [-7.553, -6.294, 0.89], [-7.553, -3.777, 0.89], [-5.036, -6.294, 0.89], [-5.036, -3.777, 0.89], [-5.036, -1.259, 0.89], [-2.518, -6.294, 0.89], [-2.518, -3.777, 0.89], [-2.518, -1.259, 0.89], [-7.553, -1.259, 0.89], [-3.777, -1.259, 1.78], [-6.294, -6.294, 1.78], [-1.259, -1.259, 1.78], [-3.777, -6.294, 1.78], [-3.777, -3.777, 1.78], [-6.294, -1.259, 1.78], [-8.812, -6.294, 1.78], [-8.812, -3.777, 1.78], [-6.294, -3.777, 1.78], [-6.294, -7.553, 2.67], [-6.294, -5.036, 2.67], [-3.777, -7.553, 2.67], [-3.777, -5.036, 2.67], [-3.777, -2.518, 2.67], [-8.812, -7.553, 2.67], [-8.812, -5.036, 2.67], [-1.259, -2.518, 2.67], [-6.294, -2.518, 2.67], [-2.518, -2.518, 3.561], [-2.518, 0.0, 3.561], [-7.553, -2.518, 3.561], [-2.518, -7.553, 3.561], [-2.518, -5.036, 3.561], [-5.036, -2.518, 3.561], [-7.553, -7.553, 3.561], [-7.553, -5.036, 3.561], [-5.036, -5.036, 3.561], [-5.034, -1.259, 4.449], [-7.552, -6.295, 4.449], [-7.553, -3.778, 4.45], [-7.555, -1.26, 4.449], [-2.518, -6.295, 4.45], [-5.034, -3.776, 4.45], [-5.035, -6.293, 4.451], [-2.515, -1.258, 4.449], [-2.517, -3.777, 4.449], [-6.296, -6.296, 5.346], [-8.81, -6.295, 5.344], [-3.775, -3.775, 5.345], [-1.259, -1.263, 5.344], [-3.775, -1.262, 5.344], [-6.294, -1.256, 5.341], [-6.293, -3.775, 5.346], [-8.812, -3.78, 5.345], [-3.776, -6.292, 5.343], [-6.296, -5.038, 6.23], [-3.781, -0.007, 6.228], [-6.291, -2.511, 6.229], [-8.807, -7.55, 6.229], [-3.781, -2.518, 6.232], [-8.809, -5.038, 6.233], [-1.254, -2.523, 6.227], [-1.26, -0.001, 6.218], [-3.781, -5.033, 6.227], [-2.51, -2.523, 7.149], [-2.525, -5.029, 7.151], [-7.553, -7.554, 7.153], [-7.557, -2.496, 7.146], [-2.53, -7.536, 7.139], [-5.036, -2.53, 7.152], [-7.553, -5.026, 7.152], [-5.032, -5.059, 7.145], [-2.507, -0.018, 7.138], [-5.041, -1.266, 7.998], [-7.546, -6.288, 7.998], [-5.053, -3.81, 7.995], [-7.53, -3.744, 7.998], [-2.518, -3.775, 8.02], [-7.539, -1.223, 8.01], [-5.049, -6.333, 8.008], [-2.511, -1.267, 8.016], [-2.526, -6.288, 8.016], [-3.774, -7.512, 9.664], [-1.247, -2.909, 9.67], [-3.788, -4.593, 9.668], [-3.773, -1.746, 9.695], [-8.809, -5.762, 9.684], [-6.312, -1.017, 9.774], [-6.276, -6.506, 9.779], [-6.295, -3.759, 9.802], [-2.521, -3.754, 11.897], [-2.524, -6.609, 11.922], [-2.514, -0.905, 11.932], [-7.566, -1.887, 11.98], [-5.024, -5.629, 11.986], [-7.568, -4.713, 12.005], [-5.025, -2.804, 12.01], [-7.555, -7.534, 12.002], [-6.3, -0.917, 14.202], [-1.266, -2.811, 14.202], [-8.821, -5.639, 14.201], [-3.774, -1.875, 14.198], [-3.776, -4.709, 14.203], [-1.263, 0.017, 14.199], [-6.298, -3.753, 14.206], [-6.295, -6.591, 14.2], [-7.563, -1.876, 16.442], [-2.532, -3.755, 16.449], [-2.528, -6.593, 16.447], [-5.042, -2.817, 16.446], [-5.045, -5.645, 16.448], [-2.53, -0.92, 16.445], [-7.559, -4.712, 16.445], [-5.039, 0.011, 16.446]]}}, {"contact_face": "(110)", "contact_strains_percent": [5.5, -3.3], "area_angstrom2": 50.7, "formula": "C160W42", "electron_barrier_eV": 3.9, "hole_barrier_eV": 1.4, "interface_energy_J_per_m2": 4.43, "k_mesh": [4, 4, 1], "largest_force_eV_per_angstrom": 0.288, "relaxation_settled": true, "thickest_mixed_layer_angstrom": 0.0, "contact_atoms": 42, "contact_atoms_over_3.6_angstrom_from_the_semiconductors": 28, "structure_from_the_learned_potential": {"lattice_angstrom": [[-5.035, 5.035, 0.0], [-2.518, -7.553, 0.0], [-0.009, -3.45, 31.426]], "species": ["W", "W", "W", "W", "W", "W", "W", "W", "W", "W", "W", "W", "W", "W", "C", "C", "C", "C", "C", "C", "C", "C", "C", "C", "C", "C", "C", "C", "C", "C", "C", "C", "C", "C", "C", "C", "C", "C", "C", "C", "C", "C", "C", "C", "C", "C", "C", "C", "C", "C", "C", "C", "C", "C", "C", "C", "C", "C", "C", "C", "C", "C", "C", "C", "C", "C", "C", "C", "C", "C", "C", "C", "C", "C", "C", "C", "C", "C", "C", "C", "C", "C", "C", "C", "C", "C", "C", "C", "C", "C", "C", "C", "C", "C", "C", "C", "C", "C", "C", "C", "C", "C", "C", "C", "C", "C", "C", "C", "C", "C", "C", "C", "C", "C", "C", "C", "C", "C", "C", "C", "C", "C", "C", "C", "C", "C", "C", "C", "C", "C", "C", "C", "C", "C", "C", "C", "C", "C", "C", "C", "C", "C", "C", "C", "C", "C", "C", "C", "C", "C", "C", "C", "C", "C", "C", "C", "C", "C", "C", "C", "C", "C", "C", "C", "C", "C", "C", "C", "C", "C", "C", "C", "C", "C", "W", "W", "W", "W", "W", "W", "W", "W", "W", "W", "W", "W", "W", "W", "W", "W", "W", "W", "W", "W", "W", "W", "W", "W", "W", "W", "W", "W"], "cartesian_positions_angstrom": [[-3.77, -0.064, -12.87], [-3.792, 2.812, -12.868], [-3.758, -2.931, -12.863], [-6.313, -1.885, -12.836], [-3.756, -5.785, -12.817], [-6.308, 0.99, -12.772], [-1.246, -1.122, -12.746], [-5.038, -3.811, -10.666], [-5.017, -1.068, -10.661], [-2.527, 0.982, -10.645], [-5.04, 1.768, -10.582], [-2.5, -1.921, -10.541], [-5.043, 4.789, -10.465], [-2.513, -4.913, -10.456], [-6.226, -1.232, -8.912], [-1.322, 1.223, -8.908], [-6.248, 1.281, -8.894], [-3.836, -3.808, -8.898], [-6.253, -3.755, -8.89], [-1.289, -1.27, -8.888], [-3.79, -1.273, -8.877], [-3.777, 1.264, -8.871], [-3.781, -5.054, -8.037], [-6.296, 0.013, -8.039], [-6.287, -2.504, -8.033], [-3.78, -0.003, -8.03], [-1.258, -0.016, -8.024], [-3.784, -2.529, -8.032], [-3.774, 2.525, -8.028], [-1.254, -2.514, -8.022], [-2.523, -5.041, -7.127], [-2.522, 2.521, -7.116], [-5.031, -2.515, -7.111], [-7.547, -2.519, -7.117], [-2.529, -0.001, -7.105], [-2.52, -2.52, -7.117], [-5.033, 0.005, -7.112], [-5.029, 2.512, -7.108], [-2.522, -1.262, -6.228], [-5.028, -3.775, -6.227], [-2.517, -3.783, -6.236], [-5.038, 1.257, -6.218], [-5.039, 3.774, -6.228], [-5.031, -1.257, -6.229], [-2.523, 1.265, -6.23], [-2.517, -6.298, -6.235], [-3.77, -3.773, -5.335], [-6.301, 1.25, -5.335], [-6.292, -1.268, -5.341], [-1.263, -1.258, -5.334], [-6.294, -3.776, -5.343], [-3.777, -1.257, -5.334], [-1.262, 1.263, -5.342], [-3.776, 1.261, -5.334], [-1.256, 0.004, -4.449], [-6.293, -0.01, -4.451], [-1.258, -2.525, -4.453], [-3.774, -5.033, -4.449], [-3.778, 2.521, -4.447], [-6.295, -2.52, -4.447], [-3.779, 0.001, -4.448], [-3.776, -2.514, -4.448], [-2.518, -5.036, -3.561], [-2.518, -2.518, -3.561], [-2.518, 0.0, -3.561], [-5.036, -2.518, -3.561], [-5.036, 0.0, -3.561], [-5.036, 2.518, -3.561], [-2.518, -7.553, -3.561], [-5.036, -5.036, -3.561], [-2.518, -3.777, -2.67], [-2.518, -1.259, -2.67], [-2.518, 1.259, -2.67], [-5.036, -1.259, -2.67], [-5.036, 1.259, -2.67], [-5.036, 3.777, -2.67], [-2.518, -6.294, -2.67], [-5.036, -3.777, -2.67], [-6.294, -1.259, -1.78], [-6.294, 1.259, -1.78], [-1.259, -1.259, -1.78], [-3.777, -3.777, -1.78], [-3.777, -1.259, -1.78], [-3.777, 1.259, -1.78], [-6.294, -3.777, -1.78], [-1.259, 1.259, -1.78], [-6.294, 0.0, -0.89], [-1.259, -2.518, -0.89], [-1.259, 0.0, -0.89], [-3.777, -2.518, -0.89], [-3.777, 0.0, -0.89], [-3.777, 2.518, -0.89], [-6.294, -2.518, -0.89], [-3.777, -5.036, -0.89], [-5.036, -2.518, 0.0], [-5.036, 0.0, 0.0], [-5.036, 2.518, 0.0], [-2.518, -5.036, 0.0], [-2.518, -2.518, 0.0], [-2.518, 0.0, 0.0], [-5.036, -5.036, 0.0], [-2.518, -7.553, 0.0], [-5.036, -1.259, 0.89], [-5.036, 1.259, 0.89], [-5.036, 3.777, 0.89], [-2.518, -3.777, 0.89], [-2.518, -1.259, 0.89], [-2.518, 1.259, 0.89], [-5.036, -3.777, 0.89], [-2.518, -6.294, 0.89], [-3.777, -3.777, 1.78], [-3.777, -1.259, 1.78], [-3.777, 1.259, 1.78], [-6.294, -1.259, 1.78], [-6.294, 1.259, 1.78], [-1.259, -1.259, 1.78], [-1.259, 1.259, 1.78], [-6.294, -3.777, 1.78], [-3.777, -2.518, 2.67], [-3.777, 0.0, 2.67], [-3.777, 2.518, 2.67], [-6.294, 0.0, 2.67], [-1.259, -2.518, 2.67], [-1.259, 0.0, 2.67], [-3.777, -5.036, 2.67], [-6.294, -2.518, 2.67], [-2.518, -5.036, 3.561], [-2.518, -2.518, 3.561], [-2.518, 0.0, 3.561], [-5.036, -2.518, 3.561], [-5.036, 0.0, 3.561], [-5.036, 2.518, 3.561], [-2.518, -7.553, 3.561], [-5.036, -5.036, 3.561], [-2.524, -1.26, 4.45], [-5.038, 1.263, 4.454], [-2.511, -3.774, 4.449], [-5.034, -3.782, 4.454], [-2.519, -6.294, 4.451], [-2.528, 1.261, 4.452], [-5.037, -1.259, 4.448], [-5.042, 3.776, 4.451], [-3.782, 1.268, 5.345], [-3.769, -3.78, 5.338], [-3.778, -1.254, 5.338], [-1.261, -3.775, 5.348], [-3.782, -6.294, 5.337], [-1.266, -1.263, 5.336], [-6.295, -1.26, 5.346], [-6.3, -3.771, 5.34], [-1.266, -2.517, 6.225], [-3.774, 0.007, 6.222], [-1.277, -0.004, 6.22], [-3.772, 2.529, 6.231], [-3.783, -5.036, 6.227], [-3.77, -2.513, 6.221], [-6.305, -0.005, 6.242], [-6.301, -2.52, 6.236], [-2.52, -2.52, 7.142], [-5.033, 0.006, 7.135], [-5.031, -5.02, 7.149], [-5.039, 2.512, 7.137], [-2.52, 0.007, 7.141], [-2.537, -5.048, 7.141], [-5.038, -2.493, 7.151], [-0.014, -0.017, 7.147], [-2.518, -1.253, 7.98], [-2.537, -3.794, 7.985], [-2.487, 1.28, 7.997], [-4.984, -1.228, 8.01], [-5.057, 1.257, 7.991], [-2.582, -6.321, 8.007], [-4.97, -3.743, 8.018], [-5.103, 3.747, 8.016], [-6.292, -2.428, 9.571], [-3.79, 2.226, 9.584], [-6.27, 0.542, 9.633], [-3.778, -0.802, 9.71], [-1.265, -1.561, 9.753], [-3.759, -3.613, 9.773], [-1.266, 1.205, 9.776], [-5.029, 1.355, 11.85], [-5.055, -1.566, 11.895], [-5.018, 4.252, 11.928], [-5.057, -4.436, 11.954], [-2.502, -5.48, 11.977], [-2.536, 0.259, 11.982], [-2.511, -2.617, 11.986], [-3.786, 2.244, 14.153], [-1.257, -1.722, 14.154], [-6.291, 0.436, 14.154], [-6.296, -2.439, 14.157], [-3.789, -0.631, 14.149], [-3.783, -3.51, 14.156], [-1.261, 1.162, 14.159], [-5.045, 1.347, 16.386], [-2.518, -2.621, 16.39], [-2.514, -5.496, 16.392], [-5.038, 4.218, 16.388], [-5.048, -1.53, 16.39], [-5.045, -4.41, 16.386], [-2.524, 0.261, 16.384]]}, "structure_relaxed_in_r2scan": {"lattice_angstrom": [[-5.035, 5.035, 0.0], [-2.518, -7.553, 0.0], [-0.004, -3.448, 31.46]], "species": ["W", "W", "W", "W", "W", "W", "W", "W", "W", "W", "W", "W", "W", "W", "C", "C", "C", "C", "C", "C", "C", "C", "C", "C", "C", "C", "C", "C", "C", "C", "C", "C", "C", "C", "C", "C", "C", "C", "C", "C", "C", "C", "C", "C", "C", "C", "C", "C", "C", "C", "C", "C", "C", "C", "C", "C", "C", "C", "C", "C", "C", "C", "C", "C", "C", "C", "C", "C", "C", "C", "C", "C", "C", "C", "C", "C", "C", "C", "C", "C", "C", "C", "C", "C", "C", "C", "C", "C", "C", "C", "C", "C", "C", "C", "C", "C", "C", "C", "C", "C", "C", "C", "C", "C", "C", "C", "C", "C", "C", "C", "C", "C", "C", "C", "C", "C", "C", "C", "C", "C", "C", "C", "C", "C", "C", "C", "C", "C", "C", "C", "C", "C", "C", "C", "C", "C", "C", "C", "C", "C", "C", "C", "C", "C", "C", "C", "C", "C", "C", "C", "C", "C", "C", "C", "C", "C", "C", "C", "C", "C", "C", "C", "C", "C", "C", "C", "C", "C", "C", "C", "C", "C", "C", "C", "W", "W", "W", "W", "W", "W", "W", "W", "W", "W", "W", "W", "W", "W", "W", "W", "W", "W", "W", "W", "W", "W", "W", "W", "W", "W", "W", "W"], "cartesian_positions_angstrom": [[-3.778, -0.021, -12.865], [-3.787, 2.838, -12.865], [-3.766, -2.887, -12.862], [-6.303, -1.847, -12.84], [-3.767, -5.753, -12.831], [-6.297, 1.042, -12.791], [-1.259, -1.087, -12.79], [-5.035, -3.798, -10.668], [-5.04, -1.017, -10.657], [-2.516, 0.973, -10.646], [-5.029, 1.852, -10.562], [-2.533, -1.898, -10.56], [-5.031, 4.76, -10.556], [-2.52, -4.842, -10.555], [-6.302, -1.233, -8.905], [-1.256, 1.231, -8.907], [-6.311, 1.258, -8.897], [-3.765, -3.813, -8.899], [-6.312, -3.752, -8.898], [-1.256, -1.269, -8.899], [-3.771, -1.274, -8.886], [-3.786, 1.264, -8.887], [-3.766, -5.055, -8.034], [-6.311, 0.01, -8.028], [-6.307, -2.508, -8.038], [-3.776, -0.004, -8.044], [-1.249, -0.019, -8.035], [-3.776, -2.531, -8.042], [-3.783, 2.522, -8.039], [-1.266, -2.522, -8.029], [-2.522, -5.036, -7.105], [-2.518, 2.514, -7.124], [-5.038, -2.524, -7.126], [-7.555, -2.519, -7.114], [-2.521, -0.001, -7.121], [-2.53, -2.516, -7.113], [-5.034, -0.008, -7.123], [-5.034, 2.513, -7.115], [-2.521, -1.259, -6.232], [-5.041, -3.781, -6.237], [-2.517, -3.776, -6.226], [-5.033, 1.252, -6.238], [-5.036, 3.776, -6.232], [-5.036, -1.265, -6.238], [-2.523, 1.255, -6.237], [-2.516, -6.298, -6.228], [-3.781, -3.779, -5.341], [-6.29, 1.258, -5.34], [-6.293, -1.258, -5.338], [-1.26, -1.257, -5.341], [-6.297, -3.783, -5.337], [-3.781, -1.26, -5.339], [-1.261, 1.256, -5.343], [-3.779, 1.257, -5.339], [-1.26, -0.0, -4.45], [-6.293, 0.001, -4.449], [-1.259, -2.516, -4.452], [-3.778, -5.041, -4.452], [-3.776, 2.513, -4.449], [-6.294, -2.519, -4.453], [-3.776, -0.001, -4.451], [-3.777, -2.521, -4.452], [-2.518, -5.036, -3.561], [-2.518, -2.518, -3.561], [-2.518, 0.0, -3.561], [-5.036, -2.518, -3.561], [-5.036, 0.0, -3.561], [-5.036, 2.518, -3.561], [-2.518, -7.553, -3.561], [-5.036, -5.036, -3.561], [-2.518, -3.777, -2.67], [-2.518, -1.259, -2.67], [-2.518, 1.259, -2.67], [-5.036, -1.259, -2.67], [-5.036, 1.259, -2.67], [-5.036, 3.777, -2.67], [-2.518, -6.294, -2.67], [-5.036, -3.777, -2.67], [-6.294, -1.259, -1.78], [-6.294, 1.259, -1.78], [-1.259, -1.259, -1.78], [-3.777, -3.777, -1.78], [-3.777, -1.259, -1.78], [-3.777, 1.259, -1.78], [-6.294, -3.777, -1.78], [-1.259, 1.259, -1.78], [-6.294, 0.0, -0.89], [-1.259, -2.518, -0.89], [-1.259, 0.0, -0.89], [-3.777, -2.518, -0.89], [-3.777, 0.0, -0.89], [-3.777, 2.518, -0.89], [-6.294, -2.518, -0.89], [-3.777, -5.036, -0.89], [-5.036, -2.518, 0.0], [-5.036, 0.0, 0.0], [-5.036, 2.518, 0.0], [-2.518, -5.036, 0.0], [-2.518, -2.518, 0.0], [-2.518, 0.0, 0.0], [-5.036, -5.036, 0.0], [-2.518, -7.553, 0.0], [-5.036, -1.259, 0.89], [-5.036, 1.259, 0.89], [-5.036, 3.777, 0.89], [-2.518, -3.777, 0.89], [-2.518, -1.259, 0.89], [-2.518, 1.259, 0.89], [-5.036, -3.777, 0.89], [-2.518, -6.294, 0.89], [-3.777, -3.777, 1.78], [-3.777, -1.259, 1.78], [-3.777, 1.259, 1.78], [-6.294, -1.259, 1.78], [-6.294, 1.259, 1.78], [-1.259, -1.259, 1.78], [-1.259, 1.259, 1.78], [-6.294, -3.777, 1.78], [-3.777, -2.518, 2.67], [-3.777, 0.0, 2.67], [-3.777, 2.518, 2.67], [-6.294, 0.0, 2.67], [-1.259, -2.518, 2.67], [-1.259, 0.0, 2.67], [-3.777, -5.036, 2.67], [-6.294, -2.518, 2.67], [-2.518, -5.036, 3.561], [-2.518, -2.518, 3.561], [-2.518, 0.0, 3.561], [-5.036, -2.518, 3.561], [-5.036, 0.0, 3.561], [-5.036, 2.518, 3.561], [-2.518, -7.553, 3.561], [-5.036, -5.036, 3.561], [-2.516, -1.26, 4.452], [-5.034, 1.259, 4.451], [-2.523, -3.775, 4.45], [-5.037, -3.779, 4.453], [-2.525, -6.292, 4.452], [-2.514, 1.257, 4.449], [-5.034, -1.26, 4.448], [-5.038, 3.779, 4.448], [-3.772, 1.258, 5.342], [-3.776, -3.777, 5.352], [-3.776, -1.258, 5.345], [-1.262, -3.778, 5.341], [-3.781, -6.292, 5.355], [-1.258, -1.262, 5.349], [-6.295, -1.254, 5.337], [-6.299, -3.777, 5.341], [-1.261, -2.52, 6.231], [-3.776, -0.003, 6.229], [-1.261, -0.001, 6.234], [-3.772, 2.517, 6.224], [-3.776, -5.034, 6.242], [-3.774, -2.517, 6.232], [-6.302, 0.003, 6.227], [-6.3, -2.514, 6.217], [-2.516, -2.516, 7.152], [-5.041, 0.001, 7.144], [-5.046, -5.02, 7.15], [-5.022, 2.508, 7.141], [-2.523, 0.011, 7.149], [-2.511, -5.042, 7.155], [-5.052, -2.503, 7.135], [0.008, -0.017, 7.142], [-2.523, -1.248, 7.995], [-2.506, -3.784, 7.998], [-2.534, 1.288, 8.008], [-5.049, -1.258, 8.008], [-5.032, 1.257, 8.006], [-2.507, -6.329, 8.008], [-5.042, -3.743, 8.016], [-5.033, 3.755, 8.016], [-6.293, -2.342, 9.662], [-3.77, 2.225, 9.667], [-6.307, 0.6, 9.669], [-3.768, -0.684, 9.672], [-1.256, -1.56, 9.754], [-3.778, -3.548, 9.768], [-1.258, 1.228, 9.777], [-5.036, 1.401, 11.898], [-5.04, -1.504, 11.902], [-5.029, 4.294, 11.941], [-5.047, -4.388, 11.948], [-2.51, -5.426, 11.974], [-2.53, 0.299, 11.974], [-2.519, -2.559, 11.975], [-3.784, 2.293, 14.166], [-1.259, -1.671, 14.168], [-6.29, 0.488, 14.163], [-6.29, -2.39, 14.163], [-3.786, -0.582, 14.169], [-3.78, -3.46, 14.17], [-1.259, 1.21, 14.168], [-5.048, 1.389, 16.407], [-2.519, -2.578, 16.398], [-2.514, -5.455, 16.402], [-5.036, 4.261, 16.404], [-5.045, -1.49, 16.405], [-5.041, -4.366, 16.402], [-2.524, 0.304, 16.4]]}}], "run_times": ["structure search with the learned potential PET-MAD, 4 runs (202 to 230 atoms): 1,034 to 2,024 s each on 16 vCPUs (AMD EPYC).", "r²SCAN relaxation in our DFT code, 2 runs (202 to 228 atoms): 295 to 390 s each on 16 vCPUs (AMD EPYC).", "r²SCAN single point in our DFT code (228 atoms): 857 s on 16 vCPUs (Intel Xeon).", "r²SCAN single point in our DFT code (202 atoms): 141 s on 16 vCPUs (AMD EPYC)."]}